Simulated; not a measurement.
{"formula": "EuSnTeO6", "space_group": "P312", "property": "orbital make-up of the electronic states", "method": {"name": "r²SCAN, with Löwdin's projections of the states", "program": "our DFT code", "known_error": "In our tests on 61 crystals, our DFT code and VASP agreed within 0.05 eV on a centre and 1 point on a share nine times in ten, but another choice of orbitals often changes a share by 10 to 60% of itself, and typically moves a centre by 0.1 eV, or by 0.3 for an early metal's d and 0.7 for a metal's p."}, "notes": ["Our DFT code projects the states on free atoms' orbitals, made orthogonal by Löwdin's method, and our own script averages over energy, so counts and shares are approximate.", "A shell's centre is the mean energy of the middle 80% of its filled states, over all its element's atoms, and its marks are the means around their 10% and 90% points. Its count includes its share of the bonds, so a formally empty shell has one too.", "What a shell has below the lowest energy that is counted, as in the 2s bands of N, O and F, is left out, so its count can be short.", "Energies are from the Fermi level, and states are counted down to −12 eV, or −17 for Sn 5s and Te 5s. A shell may have gaps between its marks, so its centre is a mean and needn't be a level. Weight in a distant band can pull a mark far out, and the centre too.", "Densities of states are of both spins, and are converged to about 5%, except beside narrow peaks and in dips. Those at the Fermi level are averaged over about 0.1 eV, so beside a steep edge they take in its tail.", "The rest of the states lies in shells that aren't named, such as most elements' outer s, or in no orbital, as between the atoms. Most metals' empty p shells aren't projected on, so their neighbours' counts and shares take in part of that weight.", "The d shell of Eu is wide enough to take in part of the neighbours' states, so its weight in the filled states and at the Fermi level can be too high.", "These states are calculated without spin–orbit coupling, which would split Eu 4f, Sn 5p and Te 5p.", "The remaining notes are on the crystal's structure and ground state.", "r²SCAN can make the volume of a compound of divalent Eu 5% too small.", "r²SCAN can choose the wrong magnetic order in a metal."], "caution": "The crystal's structure or ground state is in some doubt; see the notes after the results.", "values": {"filled_shells": {"Eu 5d": {"electrons_per_atom": 0.7, "centre_eV": -6.04, "lower_mark_eV": -8.7, "upper_mark_eV": -4.5}, "Eu 4f": {"electrons_per_atom": 6.8, "centre_eV": -0.29, "lower_mark_eV": -0.4, "upper_mark_eV": -0.1}, "Sn 5s": {"electrons_per_atom": 0.7, "centre_eV": -9.6, "lower_mark_eV": -11.8, "upper_mark_eV": -8.1}, "Sn 5p": {"electrons_per_atom": 0.9, "centre_eV": -7.21, "lower_mark_eV": -8.9, "upper_mark_eV": -5.7}, "Te 5s": {"electrons_per_atom": 0.8, "centre_eV": -12.76, "lower_mark_eV": -13.2, "upper_mark_eV": -7.7}, "Te 5p": {"electrons_per_atom": 1.3, "centre_eV": -8.57, "lower_mark_eV": -9.0, "upper_mark_eV": -7.5}, "O 2p": {"electrons_per_atom": 4.8, "centre_eV": -5.68, "lower_mark_eV": -8.7, "upper_mark_eV": -4.2}}, "states_at_the_fermi_level_per_eV_per_atom": null, "mean_states_per_eV_per_atom_in_ranges_from_the_fermi_level": {"−1.5 to 0 eV": 0.52, "−0.3 to 0 eV": 1.46, "0 to 0.3 eV": 0.11, "0 to 1.5 eV": 0.15}, "shares_at_the_fermi_level_percent": {"Eu 4f": 91, "O 2p": 4, "Te 5s": 2, "Sn 5s": 1, "the rest": 2}, "states_at_the_fermi_level_per_eV_per_atom_of_its_element": null}, "structure": {"cell": {"a": 5.349, "c": 5.229}, "sites": [["Eu", "1a", 0, 0, 0], ["Sn", "1d", "1/3", "2/3", 0.5], ["Te", "1f", "2/3", "1/3", 0.5], ["O", "6l", 0.3803, 0.0163, 0.7109]], "relaxed_in": "r²SCAN", "starting_structure": "a calculated one from the Alexandria database"}, "ground_state": {"method": "r²SCAN", "program": "our DFT code", "energy_above_hull_meV_per_atom": 55, "magnetic_order": "antiferromagnetic", "kind_of_order_is_decided_in_this_method": false}, "notes_on_the_results": {"notes": ["No value is given for the states at the Fermi level, since the states vary too steeply with energy there for an average to describe them.", "Within 1.5 eV of the Fermi level the density of states, per eV and atom and averaged over about 0.1 eV, is highest (2.33) at −0.35 eV. It stays above half of that from −0.42 to −0.12 eV. Unaveraged, it is under 0.002, as in a gap or a very light band, from about −3.90 to −0.70 eV.", "The remaining notes are on the crystal's structure and ground state.", "The magnetic order is undecided, since the lowest states are too close to rank with confidence.", "r²SCAN puts europium's filled 4f states too high, which often closes a gap. In that functional the crystal's electrons nearly fill whole bands, so the real one may well be a semiconductor."]}, "run_times": {"this_property": ["Our DFT code, r²SCAN single point with density of states (18 atoms, 196 k-points, 1,092-point k-mesh for the density of states, spin-polarised): 5.1 min on 16 vCPUs (AMD EPYC)."]}}